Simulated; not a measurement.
{"formula": "NaB(OH)4", "space_group": "P2_12_12_1", "property": "band gap", "method": {"name": "HSE06, without phonons or spin–orbit coupling, but for the values that name the coupling", "program": "dft"}, "notes": ["HSE06's band edges were sought on its k-mesh, at points where the ground state's bands lie at or near their edges, and where its own levels pointed to a narrower gap. So a place that symmetry doesn't fix is usually taken from those bands, and is only rough.", "Coordinates of k are in the reciprocal axes of the conventional cell."], "values": {"band_gap_eV": 7.21, "gap_type": "indirect", "valence_top_at": "near k = (0.31, 0.03, 0.39)", "conduction_bottom_at": "Γ", "least_direct_gap_eV": 7.27, "least_direct_gap_at": "Γ", "band_gap_with_spin_orbit_eV": 7.21}, "structure": {"cell": {"a": 5.328, "b": 6.484, "c": 9.432}, "sites": [["Na", "4a", 0.0433, 0.2206, 0.2286], ["H", "4a", 0.0053, 0.7311, 0.7836], ["H", "4a", 0.1578, 0.2174, 0.9377], ["H", "4a", 0.1799, 0.8985, 1.0018], ["H", "4a", 0.2166, 0.445, 0.5932], ["B", "4a", 0.0234, 0.5092, 0.9399], ["O", "4a", 0.1025, 0.7009, 0.8699], ["O", "4a", 0.1089, 0.5157, 0.0893], ["O", "4a", 0.1341, 0.3279, 0.8681], ["O", "4a", 0.2467, 0.0108, 0.0599]], "relaxed_in": "r²SCAN", "starting_structure": "a calculated one from the Open Quantum Materials Database"}, "ground_state": {"method": "r²SCAN", "program": "dft", "energy_above_hull_meV_per_atom": 0, "band_gap_eV": 5.94, "magnetic_order": "none"}, "notes_on_the_results": {"notes": ["Spin–orbit coupling doesn't change the gap in r²SCAN on this structure, and so is taken not to change HSE06's."], "on_the_method": {"known_error": "In our tests on 19 crystals other than halides to which it gave over 6 eV, HSE06 missed the measured gap, mostly an edge of absorption, by 0.65 eV on average, and was usually too narrow."}}, "run_times": {"this_property": ["HSE06 single point with band energies (40 atoms, 18 k-points, bands at 7 k-points): 32 s on 16 vCPUs (AMD EPYC).", "r²SCAN+SOC single point with band energies (40 atoms, 36 k-points, with a search for the band edges over many further k-points): 80 s on 16 vCPUs (AMD EPYC).", "Together these used 30 vCPU-minutes.", "Of these, the runs added for a study of the band edges with spin–orbit coupling (methods run: r²SCAN+SOC) used 21 vCPU-minutes.", "A calculation may also rest on runs that weren't added for it."]}}